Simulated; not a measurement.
{"formula": "SnMo6S8", "space_group": "R-3", "property": "Mössbauer parameters", "of": {"nucleus": "119Sn"}, "method": {"name": "r²SCAN", "program": "dft", "known_error": "In our tests its isomer shifts missed 27 measured ones by 0.12 mm/s on average, and its splittings were typically a quarter off, and too large for tin(II)."}, "notes": ["The parameters are for atoms at rest. Velocities are for the γ ray of 23.87 keV. The splitting has the sign of eQVzz, for the excited level's tabulated quadrupole moment Q of −132 mb (Stone, IAEA, INDC(NDS)-0833, 2021).", "The isomer shift is against CaSnO₃ or SnO₂, from the density at the nucleus by a straight line that is fitted to the measured shifts of 27 sites. How well it ranks similar crystals hasn't been tested.", "Spin–orbit coupling is left out, which can move the gradients at and beside Sn. In our tests it moved some heavy elements' by next to nothing, and Bi's in Bi₂Se₃ by over half."], "values": {"sites": {"Sn": {"isomer_shift_mm_per_s": 3.92, "quadrupole_splitting_mm_per_s": 1.02, "Vzz_1e21_V_per_m2": -12.3, "asymmetry": 0, "Vzz_axis": "along c (towards a neighbouring S)"}}}, "structure": {"cell": {"a": 9.273, "c": 11.417}, "sites": [["Sn", "3a", 0, 0, 0], ["Mo", "18f", 0.014, 0.1719, 0.4031], ["S", "6c", 0, 0, 0.2418], ["S", "18f", 0.0085, 0.3774, 0.2516]], "relaxed_in": "r²SCAN", "starting_structure": "a calculated one from the Materials Project"}, "ground_state": {"method": "r²SCAN", "program": "dft", "energy_above_hull_meV_per_atom": 29, "magnetic_order": "none"}, "notes_on_the_results": {"notes": ["By Löwdin's projections, Sn's valence shell holds 1.89 s and 1.52 p electrons, of which the p orbital along the axis of Vzz holds 0.57 electrons, and the two across it 0.47 each on average. These counts move charge from anions to cations, so they compare only between sites with like neighbours, and to about 0.03 electron. In our tests an imbalance of under 0.2 electron followed the gradient poorly. In a few test crystals an s electron was worth about +3.6 mm/s of shift, and a p electron −0.4.", "The remaining notes are on the crystal's structure and ground state.", "The ground state's Fermi level lies about 0.3 eV below a gap of about 1.1 eV, with 2 holes between them for every 15 atoms."]}, "run_times": {"this_property": ["r²SCAN single point with electric field gradients, 2 runs (15 atoms): 7 s (324 k-points) and 12 s (686 k-points) on 16 vCPUs (AMD EPYC).", "r²SCAN single point (15 atoms, 324 k-points): 10 s on 16 vCPUs (AMD EPYC).", "Together these used 7.7 vCPU-minutes."]}}